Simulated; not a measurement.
{"formula": "BiI3", "space_group": "R-3", "property": "the band gap as a Kohn–Sham gap plus an explicit derivative discontinuity", "method": {"name": "the GLLB-SC potential, starting from the crystal as relaxed in r²SCAN+rVV10", "program": "GPAW 26.7.0", "run_in": "GLLB-SC", "in_general": "Kuisma and colleagues' potential (2010) models exact exchange, and jumps when an electron is added. It runs self-consistently on the ground state's structure, in any antiferromagnetic order, without spin–orbit coupling. Against measured gaps (Tran and Blaha's list, 2017), at measured cells, ours err by 0.35 eV without bias for 29 common s–p semiconductors. They average 0.8 eV too high for 19 wide-gap insulators, and 0.9 too low for four copper(I) compounds. GPAW gives the levels and the discontinuity, and our own scripts find the band edges. Any check in JDFTx uses pseudopotentials from an atomic solver of our own, since it can't read GPAW's files."}, "values": {"band_gap_in_GLLB-SC_in_eV": 3.88, "excess_of_the_least_direct_gap_over_the_band_gap_in_GLLB-SC_in_eV": 0.01}, "structure": {"cell": {"a": 7.55, "c": 20.871}, "sites": [["Bi", "6c", 0, 0, 0.1666], ["I", "18f", 0.0033, 0.3353, 0.9198]], "relaxed_in": "r²SCAN+rVV10", "starting_structure": "a measured one from the Crystallography Open Database"}, "notes_on_the_results": {"notes": ["Band gap in GLLB-SC, by GPAW, on the structure that r²SCAN+rVV10 gave: 3.88 eV, indirect, from a point near k = (0.09, 0.08, 0.88) to a point near k = (0, 0, 1.01). At their nearest, the two edges' k-points lie 0.14 Å⁻¹ apart. The least direct gap is 3.90 eV, at a point near k = (0, 0, 1). Here k is in the reciprocal axes of the conventional cell.", "The Kohn–Sham levels lie 2.72 eV apart, and the derivative discontinuity raises the empty ones by 1.16 eV.", "Band gap in r²SCAN+rVV10 itself, by our DFT code in the ground state: 2.72 eV, indirect, from a point near k = (0.09, 0.11, 0.76) to a point near k = (0, 0, 1)."]}, "run_times": {"this_calculation": ["GPAW, GLLB-SC ground state and band-edge search (8 atoms, 3×3×3 k-mesh): 5.2 min on 16 vCPUs (AMD EPYC)."]}}